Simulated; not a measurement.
{"formula": "Ag5BiSe6", "space_group": "C2/m", "property": "Bader charges", "method": {"name": "r²SCAN, with Bader's analysis of the density", "program": "our DFT code", "known_error": "In our tests on over 100 crystals, our DFT code's and VASP's mean charges of an element differed by 0.01 e in the median, and by about 0.3 e at most, in perchlorates, where our DFT code's match a calculation with all the electrons."}, "notes": ["A Bader charge is not an oxidation state: in a salt it's usually smaller, and in an alloy it also counts how the atoms share the space.", "Our own script averages the atoms' charges, and gives any maximum of the density on a bond between two like atoms of a non-metal or metalloid to those atoms.", "Electrons between the atoms, as in an electride, count as an atom's unless the density has a maximum there.", "The values leave out spin–orbit coupling."], "values": {"mean_charges_e": {"Ag": 0.41, "Bi": 1.12, "Se": -0.53}, "mean_basin_volumes_Å3": {"Ag": 19.2, "Bi": 23.3, "Se": 25.6}}, "structure": {"cell": {"a": 7.2, "b": 11.656, "c": 7.088, "beta": 113.4}, "sites": [["Ag", "2a", 0, 0, 0], ["Ag", "4g", 0, 0.3346, 0], ["Ag", "4h", 0, 0.1634, 0.5], ["Bi", "2d", 0, 0.5, 0.5], ["Se", "4i", 0.2829, 0, 0.768], ["Se", "8j", 0.1937, 0.1666, 0.2549]], "relaxed_in": "r²SCAN", "starting_structure": "a calculated one from the Alexandria database"}, "ground_state": {"method": "r²SCAN", "program": "our DFT code", "energy_above_hull_meV_per_atom": 45, "magnetic_order": "none"}, "run_times": {"this_property": ["Our DFT code, r²SCAN single point with Bader charges (12 atoms, 360 k-points): 14 s on 16 vCPUs (AMD EPYC)."]}}